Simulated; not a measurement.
{"formula": "NaNdTiO4", "space_group": "P4/nmm", "property": "point defect", "of": {"defect": "Zr on Nd's site"}, "method": {"name": "HSE06 supercell at one k-point, with the atoms held where r²SCAN left them after a search in PBEsol, and corrected for its size", "program": "VASP 6.6.1, with our DFT code for the band gap and the permittivities, and pydefect 0.10.1 for the correction"}, "notes": ["Charges from +1 to −1 were calculated, in a supercell of 112 atoms whose images lie 10.5 Å apart. There, at one mean-value k-point, away from Γ, VASP relaxed eleven defect structures with PBEsol, and then, with r²SCAN, the best at each charge that the defect held. A relaxation stops, often at its first step in the second functional, once it is predicted to gain under 4 meV more in the first or 8 meV in the second, and that gain is counted. One that runs out of steps may have up to 50 meV left. The size correction (after Kumagai and Oba) uses a static permittivity of 11 to 29 by axis.", "Only the nearest neighbours are listed, so longer bonds may be left out.", "In such a compound of Ti, HSE06's gap may be too wide as well as too narrow, and the levels' depths err with it.", "The remaining notes are on the crystal's structure and ground state.", "Nd is calculated as trivalent, with its 4f electrons held in the core, so their moment and levels are left out. Its PAW file is pslibrary's, regenerated with an added f projector that was set by agreement with VASP.", "The gap in r²SCAN is usually too narrow, but the 4f levels that are left out, above all Pr's and Tb's, can really lie inside a wide gap, and make the real one narrower still."], "caution": "Some of these results are doubtful; see the notes after them.", "values": {"host_band_gap_eV": 4.28, "stable_charges": [1, 0], "further_charges_may_be_stable": true, "transition_levels": [{"charges": "+1/0", "above_valence_band_eV": null, "below_conduction_band_eV": null}]}, "structure": {"origin_choice": 2, "cell": {"a": 3.722, "c": 13.024}, "sites": [["Na", "2c", 0.25, 0.25, 0.0825], ["Nd", "2c", 0.25, 0.25, 0.3912], ["Ti", "2c", 0.25, 0.25, 0.773], ["O", "2c", 0.25, 0.25, 0.5704], ["O", "2c", 0.25, 0.25, 0.9071], ["O", "4f", 0.75, 0.25, 0.2645]], "relaxed_in": "r²SCAN", "starting_structure": "a calculated one from the Materials Project"}, "ground_state": {"method": "r²SCAN", "program": "our DFT code", "energy_above_hull_meV_per_atom": 0, "magnetic_order_without_4f_moments": "none"}, "notes_on_the_results": {"notes": ["The perfect crystal gains by a distortion that a defect or a carrier set off in another calculation, so it is probably unstable at 0 K, and these numbers are for the undistorted form.", "VASP then ran HSE06 on two of the defect's structures and on the perfect cell, with the atoms held. Those are the states that were stable in r²SCAN or might become so, with any other spin that lay lowest in PBEsol but that neither of the two could hold, and the hybrid hasn't tested any other charge. The valence-band top is the perfect cell's highest level, moved by r²SCAN's step from its k-point to the true top, and the gap of 4.3 eV is HSE06's by our DFT code. The 4f electrons of Nd are held in the core, so any band edge, level or trapping that they would bring is left out.", "As the Fermi level rises through the gap, the defect's charge goes from +1 to 0. (+1/0) isn't settled: at a charge of 0, the study in r²SCAN, with self-interaction taken out, traps its electron, and the hybrid binds it less than that study does, and by under 0.6 eV if at all, on a structure from that study. It isn't known whether the defect can turn negative.", "Counting from the valence-band top, the study from r²SCAN's energies, in the same gap, has (+1/0) at 3.97 eV. That study's energy at a charge of 0 isn't plain r²SCAN's, whose self-interaction tends to spread a carrier. The trapped electron's energy is taken from its orbital, as calculated in the same structure without that carrier. Not all of that study's levels are settled.", "At a charge of +1, it has 7 O at 2.03 to 2.35 Å, where Nd had 9 O at 2.33 to 2.68 Å (of which 2 O are now 3.21 Å away), and lies 0.3 Å off the site.", "With self-interaction taken out, the study in r²SCAN traps an electron 0.31 eV from the conduction-band bottom, at a charge of 0. Methods can differ by half an eV or more on such a carrier, even on one structure.", "Where Zr has a partly filled d or f shell, its levels are less sure, since its structures and spins come from semilocal functionals, and a hybrid too can misplace such a shell. At a charge of −1 the extra electrons spread widely from each of the search's usual starting structures that settled in PBEsol, whose conduction band lies too low. So four distorted starting structures were relaxed again at a k-point where that band lies 0.55 eV higher. None gave a settled structure with those electrons localised in the gap. A DX centre isn't ruled out.", "These further numbers aren't settled. A state at a charge of 0 isn't counted, since a carrier is bound less than in r²SCAN with its self-interaction taken out. If it is counted, then by HSE06's own states, at +1 and 0, (+1/0) lies 0.12 eV below the conduction-band bottom. The energy of so spread an electron depends on the cell. At its one k-point, the perfect crystal's lowest empty level lies 0.12 eV above the conduction-band bottom, and the electron gains up to 0.09 eV by exchange with itself.", "No starting structure put a second electron into the first one's distortion, so a state with two may lie lower than any here, which would deepen its level or add one."], "on_the_method": {"known_error": "Twenty donors' levels were 0.13 eV from measured ones on average, but the eight deeper than 0.1 eV were 0.3 off and the worst 1.2."}}, "run_times": {"this_property": ["Our DFT code, r²SCAN single point (14 atoms, 50 k-points): 7 s on 4 vCPUs (AMD EPYC).", "Our DFT code, HSE06 single point with band energies (14 atoms, 36 k-points, bands at 1 k-point): 48 s on 16 vCPUs (AMD EPYC).", "Our DFT code, r²SCAN single point with band energies (14 atoms, 128 k-points, bands at 4 k-points): 8 s on 4 vCPUs (AMD EPYC).", "Our DFT code, r²SCAN DFPT Γ-point phonons, permittivity and Born charges with their ground state (14 atoms, 50 k-points, 144-point k-mesh for the field's response in a reduced basis, 288-point k-mesh for the sum of the electric susceptibility): 3.0 min on 16 vCPUs (AMD EPYC).", "pydefect, finite-size charge corrections, 18 runs: 2 to 5 s each on 4 vCPUs, summing to 63 s.", "Its runs, timed or not, include those on the perfect crystal, and the semilocal search for the defect's structures."]}}